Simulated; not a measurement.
{"formula": "VOCl", "space_group": "Pmmn", "property": "the paramagnet's gap, local moment and mass enhancement, from its frontier d bands alone", "method": {"name": "DMFT on the frontier bands, starting from the crystal as relaxed in r²SCAN+U+rVV10 (U = 1 eV on V)", "program": "w2dynamics 1.1.5; Quantum ESPRESSO 7.5; our DFT code; TRIQS 4.0.2", "settings": {"bands": "r2scan", "kelvin": 600}, "run_in": "r²SCAN+DMFT on the frontier bands at 600 K", "by_quantity": ["band gap: r²SCAN+DMFT on the frontier bands at 600 K, paramagnetic"], "in_general": "Dynamical mean-field theory, by quantum Monte Carlo without magnetic order, on only the r²SCAN d bands at the Fermi level, which must stand apart. U and J come from the constrained RPA, raised by 15% (PBEsol's by 30%) where only some d orbitals count. Only density–density terms are kept. Correlations between atoms, spin–orbit coupling and other bands, which may narrow a gap, are left out. Quantum ESPRESSO gives the bands, our DFT code U and J, w2dynamics the impurity's solution, and TRIQS the lattice sums. Our own scripts choose the bands, run the loop, fit the self-energy, and derive gaps, masses and γ.", "caveats": ["Whether and by how much the calculated U and J are raised was chosen here to suit measured gaps and heat capacities, perhaps including this crystal's."]}, "structure": {"origin_choice": 2, "cell": {"a": 3.31, "b": 3.753, "c": 7.917}, "sites": [["V", "2a", 0.25, 0.25, 0.1166], ["O", "2b", 0.25, 0.75, 0.0457], ["Cl", "2b", 0.25, 0.75, 0.6687]], "relaxed_in": "r²SCAN+U+rVV10 (U = 1 eV on V)", "starting_structure": "a measured one from the Crystallography Open Database"}, "values": {"paramagnet's_state_by_DMFT_on_the_frontier_bands_(insulator_semimetal_bad_metal_damped_metal_or_Fermi_liquid)": "insulator", "paramagnet's_gap_by_DMFT_on_the_frontier_bands_in_eV": 2.6, "gap_clear_of_the_other_bands_in_DMFT_on_the_frontier_bands": true, "mass_enhancement_by_DMFT_on_the_frontier_bands": null, "electronic_heat_capacity_coefficient_γ_by_DMFT_on_the_frontier_bands_per_formula_unit_in_mJ/(mol_K²)": null, "paramagnet's_lasting_local_moment_along_one_axis_by_DMFT_on_the_frontier_bands_in_μB": 2.0, "instantaneous_local_moment_along_one_axis_by_DMFT_on_the_frontier_bands_in_μB": 1.99}, "notes_on_the_results": {"notes": ["DMFT of the paramagnet at 600 K, by w2dynamics and TRIQS on the bands of V's lowest three d orbitals alone, which in Quantum ESPRESSO's r²SCAN (with PBEsol's pseudopotentials) without spin are 2.31 eV wide and hold 2 electrons in three orbitals on each V. The constrained RPA, by our DFT code, gives 3.9 and 0.44 eV, which are raised by 15% to U = 4.5 and J = 0.51 eV, since it screens too much. That raise was chosen to suit known oxides, and near a Mott transition it decides whether there is a gap.", "The paramagnet is an insulator, with a gap of 2.6 eV, where the bands have none. That counts these bands alone. In r²SCAN the nearest others lie 3.5 eV below the Fermi level and 1.5 eV above it, which is outside the gap if it opens evenly about that level.", "The number of electrons on each V fluctuates by ±0.11. Electrons in each orbital, lowest level first (x lies along a, and z at right angles to a and b): 1.00; dxy 0.99; dyz 0.01. The bands have 0.94, 0.64 and 0.43. One of the orbitals exchanges electrons with the neighbours too seldom to be sampled, and takes the free ion's self-energy (Hubbard-I).", "Its moment is 1.99 μB at any instant, as a root mean square along one axis, and 1.99 μB of that lasts rather than being screened. The states peak at roughly −1.7, +1.5 and +3.3 eV from the middle of the gap."], "on_the_method": {"caveats": ["The paramagnet is an insulator, with a gap of 2.6 eV, where the bands have none. That counts these bands alone."]}}, "run_times": {"this_calculation": ["Quantum ESPRESSO, r²SCAN ground state and orbital-projected bands (6 atoms): 2.0 min on 16 vCPUs (Intel Xeon)."]}}